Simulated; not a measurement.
{"formula": "ZnInGaTe2Se2", "space_group": "P1", "property": "Seebeck coefficient against doping and temperature", "of": {"carriers": "holes"}, "method": {"name": "Boltzmann equation at a constant relaxation time, on HSE06's bands with spin–orbit coupling, as our own script fitted them to its levels and r²SCAN's", "program": "The DFT code and BoltzTraP2 26.3.1", "known_error": "In our only tests with gaps over 1 eV in r²SCAN, on three oxides and TiCoSb, whose gaps reach 2.2 eV, it fell short of all 14 measured coefficients, typically by a third."}, "notes": ["BoltzTraP2 interpolated the bands from 486 k-points that symmetry leaves distinct, and misses further points near the edges by about 1 meV.", "Each mass is that of one parabolic band with as many holes and the same conductivity or Seebeck coefficient.", "The values without an axis are for grains of all orientations side by side. In so low a symmetry the axes are the conductivity's principal ones, which are found anew at each doping and temperature.", "While one sign of carrier conducts, the coefficient depends on how the relaxation time changes with energy, and not on its length. The second set of values has scattering in proportion to the density of states, which in doped crystals missed measurements by more, nearly always falling short, and sometimes had the wrong sign.", "Doping only moves the Fermi level in the static crystal's bands, which is crude at 10²¹ per cm³. Phonon drag and polarons are left out, and whether the crystal can be so doped or so heated isn't calculated.", "The remaining notes are on the crystal's structure and ground state.", "The gap in r²SCAN+rVV10 is typically 20 to 30% too narrow, by our tests.", "With spin–orbit coupling a gap in r²SCAN+rVV10 is usually too narrow, so it needn't be nearer the real one than the gap without."], "caution": "Some of these results are doubtful; see the notes after them.", "values": {"net_doping_per_cm3": [1e+18, 1e+19, 1e+20, 1e+21], "seebeck_coefficient_microvolt_per_K": {"300 K": [442, 254, 117, 48], "600 K": [582, 386, 211, 90], "900 K": [662, 465, 277, 123]}, "seebeck_coefficient_with_scattering_by_density_of_states_microvolt_per_K": {"300 K": [343, 159, 40, 13], "600 K": [469, 275, 109, 25], "900 K": [549, 352, 169, 44]}, "seebeck_coefficient_by_axis_microvolt_per_K": {"best conducting": {"300 K": [442, 254, 112, 41], "600 K": [572, 377, 200, 82], "900 K": [650, 453, 264, 116]}, "second": {"300 K": [434, 250, 126, 52], "600 K": [593, 399, 226, 94], "900 K": [675, 477, 288, 124]}, "third": {"300 K": [455, 270, 137, 68], "600 K": [625, 430, 256, 117], "900 K": [711, 514, 323, 148]}}, "conductivity_over_relaxation_time_1e18_per_ohm_m_s": {"300 K": [0.057, 0.54, 4.2, 29], "600 K": [0.041, 0.4, 3.7, 27], "900 K": [0.033, 0.33, 3.1, 25]}, "conductivity_over_relaxation_time_by_axis_1e18_per_ohm_m_s": {"best conducting": {"300 K": [0.12, 1.2, 9.1, 52], "600 K": [0.086, 0.85, 7.5, 49], "900 K": [0.066, 0.65, 6.1, 44]}, "second": {"300 K": [0.035, 0.32, 2.5, 22], "600 K": [0.026, 0.25, 2.3, 20], "900 K": [0.022, 0.22, 2.1, 18]}, "third": {"300 K": [0.012, 0.12, 1.0, 13], "600 K": [0.011, 0.11, 1.1, 12], "900 K": [0.011, 0.11, 1.1, 11]}}, "undoped_seebeck_coefficient_microvolt_per_K": {"900 K": -617}, "undoped_seebeck_coefficient_with_scattering_by_density_of_states_microvolt_per_K": {"900 K": -957}, "undoped_seebeck_coefficient_by_axis_microvolt_per_K": {"best conducting": {"900 K": -421}, "second": {"900 K": -787}, "third": {"900 K": -746}}, "undoped_conductivity_over_relaxation_time_1e18_per_ohm_m_s": {"900 K": 8.2e-05}, "undoped_conductivity_over_relaxation_time_by_axis_1e18_per_ohm_m_s": {"best conducting": {"900 K": 0.00011}, "second": {"900 K": 8.4e-05}, "third": {"900 K": 5.4e-05}}, "undoped_carriers_of_each_sign_per_cm3": {"900 K": 500000000000000.0}, "fermi_level_below_the_valence_band_top_eV": {"300 K": [-0.06, 0.0, 0.09, 0.28], "600 K": [-0.21, -0.08, 0.05, 0.26], "900 K": [-0.38, -0.2, -0.01, 0.23]}, "conductivity_mass_in_electron_masses": {"300 K": [0.49, 0.52, 0.67, 0.97], "600 K": [0.69, 0.7, 0.77, 1.0], "900 K": [0.85, 0.86, 0.9, 1.1]}, "seebeck_mass_in_electron_masses": {"300 K": [0.67, 0.7, 0.94, 1.6], "600 K": [0.99, 1.0, 1.1, 1.6], "900 K": [1.2, 1.2, 1.3, 1.6]}, "highest_power_factor_over_relaxation_time_1e10_W_per_m_K2_s": {"300 K": 7.1, "600 K": 23, "900 K": 38}, "doping_at_that_power_factor_per_cm3": {"300 K": 6e+20, "600 K": 7e+20, "900 K": 7e+20}, "seebeck_coefficient_at_that_power_factor_microvolt_per_K": {"300 K": 62, "600 K": 109, "900 K": 141}, "with_a_coefficient_of_at_least_100_microvolt_per_K": {"highest_power_factor_over_relaxation_time_1e10_W_per_m_K2_s": {"300 K": 6.0}, "doping_at_that_power_factor_per_cm3": {"300 K": 2e+20}, "seebeck_coefficient_at_that_power_factor_microvolt_per_K": {"300 K": 101}}, "gap_of_these_bands_eV": 1.75}, "structure": {"cell": {"a": 5.882, "b": 5.954, "c": 7.055, "alpha": 113.91, "beta": 114.61, "gamma": 89.97}, "sites": [["Zn", "1a", 0, 0, 0], ["In", "1a", 0.5017, 0.4669, 0.0059], ["Ga", "1a", 0.7282, 0.2311, 0.5031], ["Te", "1a", 0.1091, 0.6143, 0.7198], ["Te", "1a", 0.9141, 0.8721, 0.2844], ["Se", "1a", 0.364, 0.3589, 0.2714], ["Se", "1a", 0.6174, 0.0844, 0.7354]], "relaxed_in": "r²SCAN+rVV10", "starting_structure": "a calculated one from the Open Quantum Materials Database"}, "ground_state": {"method": "r²SCAN+rVV10", "program": "dft", "energy_above_hull_meV_per_atom": 28, "magnetic_order": "none"}, "notes_on_the_results": {"notes": ["The bands are r²SCAN's, corrected by a fit to HSE06's own levels at 44 k-points. Near the edges the fit misses a point that is left out of it by about 3 meV, on average.", "The bands have a gap of 1.75 eV, against a gap of 1.39 eV in r²SCAN with spin–orbit coupling.", "Within 0.3 eV of their top, the valence bands have maxima at Γ (one valley) and at Γ (one valley, 0.18 eV lower).", "The undoped values hang on the gap, and the coefficient above all on the assumption that electrons and holes have the same relaxation time. At 900 K they hold only for a perfect crystal, since a real one's defects can outnumber so few carriers. At 900 K the coefficient can be tens of μV/K off, since the sums count no state over 18 kT from the Fermi level. At 300 and 600 K the gap is too wide for the sums to give them.", "The highest power factor is sought among the dopings of 10¹⁷ to 10²¹ per cm³ that give the coefficient the carriers' own sign, and leave the Fermi level within 0.5 eV of the gap. At 300 K its coefficient is under 100 μV/K in size, so the carriers' own conduction of heat would leave a poor thermoelectric."]}, "run_times": {"this_property": ["r²SCAN single point (7 atoms, 4×4×4 k-mesh): 13 s on 4 vCPUs (AMD EPYC).", "r²SCAN single point (7 atoms, 240 k-points): 14 s on 16 vCPUs (AMD EPYC).", "r²SCAN single point with band energies (7 atoms, 4×4×4 k-mesh, bands at 196 k-points): 16 s on 16 vCPUs (AMD EPYC).", "r²SCAN single point with band energies (7 atoms, 4×4×4 k-mesh, bands at 7 k-points): 11 s on 4 vCPUs (AMD EPYC).", "r²SCAN+SOC single point with band energies, 6 runs (7 atoms, 4×4×4 k-mesh): from 17 s (bands at 77 k-points) to 58 s (bands at 129 k-points) on 16 vCPUs, summing to 4.1 min.", "Gaussian-process model of a hybrid's correction to the bands, 3 runs: 2 to 3 s each on 4 vCPUs (Intel Xeon), summing to 7 s.", "HSE06+SOC single point with band energies, 2 runs (7 atoms, 3×3×3 k-mesh, light settings): 2.7 min (bands at 12 k-points) and 3.3 min (bands at 18 k-points) on 16 vCPUs (Intel Xeon).", "BoltzTraP2, band interpolation and Boltzmann transport (7 atoms, 12 bands, 486 irreducible k-points): 12 s on 4 vCPUs (Intel Xeon).", "BoltzTraP2, band interpolation and search for valleys (7 atoms, 12 bands, 486 irreducible k-points): 8 s on 4 vCPUs (Intel Xeon).", "Together these used 2.9 vCPU-hours."]}}